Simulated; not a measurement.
{"formula": "Zr2IBr5", "space_group": "Amm2", "property": "spin–orbit splittings at the band edges", "method": {"name": "r²SCAN with spin–orbit coupling", "program": "dft", "known_error": "In our tests on 11 semiconductors with no atom heavier than tellurium, r²SCAN's split-off energies were typically 5% under the measured ones (in Carrier and Wei, arXiv:cond-mat/0403409), while its gaps are usually too narrow, and its spin splittings have had only one test against measurement (Sakano et al., arXiv:1205.3005)."}, "notes": ["The bands, and so the gap, were made self-consistent with spin–orbit coupling, with no atom moved.", "Coordinates of k are in the reciprocal axes of the conventional cell."], "caution": "Some of these results are doubtful; see the notes after them.", "values": {"r²SCAN_gap_without_the_coupling_eV": 0.29, "r²SCAN_gap_with_the_coupling_eV": 0.28, "valence_top_at": "zone-boundary point k = (0.5, 0.5, 0.5)", "conduction_bottom_at": "zone-boundary point k = (0, 0.5, 0.5)", "valence_spin_splitting_meV": 0, "valence_spin_splitting_coefficient_α_eV_Å": 0.07, "conduction_spin_splitting_meV": 0, "conduction_spin_splitting_coefficient_α_eV_Å": "under 0.05"}, "structure": {"cell": {"a": 6.295, "b": 11.693, "c": 7.031}, "sites": [["Zr", "4c", 0.2396, 0, 0], ["I", "2a", 0, 0, 0.347], ["Br", "2b", 0.5, 0, 0.6894], ["Br", "4d", 0, 0.1626, 0.8383], ["Br", "4e", 0.5, 0.1633, 0.1458]], "relaxed_in": "r²SCAN+rVV10", "starting_structure": "a calculated one from the Open Quantum Materials Database"}, "ground_state": {"method": "r²SCAN+rVV10", "program": "dft", "energy_above_hull_meV_per_atom": 3, "magnetic_order": "none"}, "notes_on_the_results": {"notes": ["r²SCAN's gap with the coupling, 0.28 eV, is well under HSE06's with spin–orbit coupling, 0.84, which can make the spin splittings many times too large.", "Without the coupling, neither edge is a threefold level that lies clear of the other bands, so no split-off energy is given.", "Spins at the valence edge: the band's two branches lie within 1 meV of each other. Near the zone-boundary point k = (0.5, 0.5, 0.5) they part by 2αk, with a linear coefficient α of 0.07 eV Å along [1 0 0] and next to nothing across it. The spins keep mostly to one axis, roughly along [0 1 −2]. Their component along it makes up 95% of their squared length, with each direction of k weighted by its splitting squared. The points that are equivalent to it, or nearly, have other axes, and over them all the share is 63%. Rashba's pattern makes up 39% of the spins' squared length, with the same weights.", "Spins at the conduction edge: the band's two branches lie within 1 meV of each other. Near the zone-boundary point k = (0, 0.5, 0.5) they have no splitting that is linear in k, or one with a coefficient under 0.05 eV Å. The fit gives about 0.032, which is too small to be resolved here.", "The remaining notes are on the crystal's structure and ground state.", "In r²SCAN+rVV10, a gap as narrow as this crystal's is often half the real one, or less."]}, "run_times": {"this_property": ["r²SCAN single point, 2 runs (8 atoms): 10 s (36 k-points) and 20 s (160 k-points) on 4 vCPUs (Intel Xeon).", "r²SCAN single point with band energies (8 atoms, 96 k-points, bands at 101 k-points): 8 s on 16 vCPUs (Intel Xeon).", "r²SCAN single point with band energies (8 atoms, 96 k-points, bands at 40 k-points): 19 s on 4 vCPUs (Intel Xeon).", "r²SCAN+SOC single point with band energies (8 atoms, 72 k-points, with a search for the band edges over many further k-points): 31 s on 16 vCPUs (Intel Xeon).", "Together these used 14 vCPU-minutes."]}}